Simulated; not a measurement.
{"formula": "Hf6Al2N", "space_group": "Fm-3m", "property": "relaxed structure and formation energy", "method": {"name": "r²SCAN", "program": "dft", "known_error": "On alloys and other crystals with few anions or none in our tests, it missed measured formation enthalpies by 0.05 eV per atom and volumes by 1.5% on average. Its competing phases and elements may have used any of our builds. Put on one zero, their energies agreed within 0.13 meV per atom in nine of ten, but about one magnetic run in fifty ended in another state."}, "notes": ["A learned potential took the relaxation's first steps, and DFT finished it. No distortion of lower symmetry was looked for, except any that an order of spins or orbitals brings, so the crystal may be unstable against one.", "The values with spin–orbit coupling rest on a further run, with no atom moved. All the others leave it out.", "The hull is built from a list of measured and predicted phases of these elements, in the same method. Most of those were relaxed by a learned potential and then loosely by DFT, which in a few left the potential's cell as it was.", "In our tests the cohesive energies of 22 transition metals missed by 0.4 eV per atom on average, and a compound carries its elements' errors in proportion.", "The states at the Fermi level are averaged over about 0.1 eV.", "The formation energy is relative to hcp Hf, fcc Al and N₂ molecules.", "Our list of phases has no other structure of this formula, so none was compared."], "structure": {"cell": {"a": 8.74}, "sites": [["Hf", "24e", 0.2551, 0, 0], ["Al", "8c", 0.25, 0.25, 0.25], ["N", "4a", 0, 0, 0]], "relaxed_in": "r²SCAN", "before_relaxation": {"source": "a calculated one from the Alexandria database", "space_group": "Fm-3m", "cell": {"a": 8.774}, "sites": [["Hf", "24e", 0.2547, 0, 0], ["Al", "8c", 0.25, 0.25, 0.25], ["N", "4a", 0, 0, 0]]}}, "values": {"formation_energy_eV_per_atom": -0.594, "energy_above_hull_meV_per_atom": 108, "cohesive_energy_eV_per_atom": 6.17, "band_gap_eV": 0.0, "states_at_fermi_level_per_eV_per_atom": 0.9, "unenhanced_sommerfeld_coefficient_mJ_per_K2_per_mol_of_atoms": 2.13, "density_g_per_cm3": 11.33, "volume_Å3_per_atom": 18.54, "magnetic_order": "none", "formation_energy_with_spin_orbit_eV_per_atom": -0.597, "band_gap_with_spin_orbit_eV": 0.0, "states_at_fermi_level_with_spin_orbit_per_eV_per_atom": 0.89, "dimensions_of_bonding": 3, "is_polar": false, "nearest_neighbours_Å": {"Hf–N": 2.23, "Hf–Al": 3.09}, "neighbours": {"Hf": "1 N at 2.23 Å, 8 Hf (4 at 3.03 and 4 at 3.15 Å) and 4 Al at 3.09 Å", "Al": "12 Hf at 3.09 Å [cuboctahedron]", "N": "6 Hf at 2.23 Å [NHf₆ octahedron]"}, "lowest_mixture_of_other_formulas": [{"formula": "Hf4Al3", "space_group": "P6/mmm", "share_of_atoms": 0.359, "formation_energy_eV_per_atom": -0.446, "structure_is_from": "the Materials Project"}, {"formula": "Hf3AlN", "space_group": "Cmcm", "share_of_atoms": 0.342, "formation_energy_eV_per_atom": -1.051, "structure_is_from": "the Materials Project"}, {"formula": "Hf6N", "space_group": "P-31c", "share_of_atoms": 0.299, "formation_energy_eV_per_atom": -0.611, "structure_is_from": "OQMD"}], "energy_above_that_mixture_meV_per_atom": 108}, "notes_on_the_results": {"notes": ["No lower state came from starting with parallel or opposed spins. The first, coarse run had moments, which died in the relaxation."]}, "run_times": {"relaxation_and_ground_state": ["The learned potential PET-MAD, first guess at the structure, which DFT may not use (9 atoms): 12 s on 4 vCPUs (AMD EPYC).", "r²SCAN single point, 14 runs: from 7 s (9 atoms, 6×6×6 k-mesh, light settings) to 31 s (9 atoms, 6×6×6 k-mesh, spin-polarised, light settings) on 4 vCPUs (AMD EPYC), summing to 4.2 min.", "r²SCAN single point, 2 runs (18 atoms, 108 k-points, spin-polarised, light settings): 10 to 11 s each on 16 vCPUs (AMD EPYC).", "r²SCAN relaxation (9 atoms, 6×6×6 k-mesh, spin-polarised, 5 steps): 10 s on 16 vCPUs (AMD EPYC).", "r²SCAN single point with band energies (9 atoms, 7×7×7 k-mesh, bands at 68 k-points): 13 s on 4 vCPUs (AMD EPYC).", "r²SCAN single point with density of states (9 atoms, 5×5×5 k-mesh, 10×10×10 k-mesh for the density of states): 11 s on 4 vCPUs (AMD EPYC).", "r²SCAN+SOC single point with density of states (9 atoms, 5×5×5 k-mesh, 10×10×10 k-mesh for the density of states): 12 s on 16 vCPUs (AMD EPYC).", "Together these used 31 vCPU-minutes."]}}